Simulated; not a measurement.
{"film": "amorphous Ta₃N₅", "gas": "Ar", "method": "Plane-wave PAW DFT in VASP 6.6.1, at Γ, in fixed periodic cells with one neutral molecule or atom of the gas. The learned potential PET-MAD-S 1.6, with D3, proposed the sites and paths, and chose the optimiser's steps. Any structure here was then relaxed on r²SCAN+rVV10's own forces, with a cutoff of 400 eV and VASP's standard PAW datasets for most non-metals. Those settings also gave the vibrations, and leave multiple bonds such as N₂'s about 1% too long. Energies are single points at those structures, with more accurate datasets and a cutoff of 600 eV, in r²SCAN+rVV10, rev-vdW-DF2, PBE0-D3(BJ) and r²SCAN. The last lacks long-range dispersion, and any of them may prefer another site or path than the first's. Spin is assumed to be absent. Energies have no zero-point or thermal term, unless they say so.", "cells": "The film is modelled by 5 periodic cells, with no surface, which were chosen from 8 for a low energy and a wide gap. They were quenched from the melt, with springs to keep hot anions from pairing: 3 by the learned potential NEP89, under 1 GPa, at a median of about 40 K/ps and 2 by the learned potential PET-MAD-S 1.6 at a median of about 300 K/ps. The learned potential PET-MAD-S 1.6 then annealed each briefly and kept whichever of 230 or more local disturbances lowered it, and r²SCAN+rVV10 relaxed it to zero stress. This case tried 5 of them, with their atoms relaxed again in VASP.", "check_against_measurements": "This case has no verdict of its own. r²SCAN+rVV10's medians, with zero-point energy, were compared with measurements by marks that were set beforehand. Plain, melt-quenched amorphous SiO₂ passes, against silica glass. For He, Ne, H₂, O₂, Ar and N₂ the barriers to diffusion are off by 0.11 eV (14%) on average, and the permeabilities, at 200 to 1,000 °C, by a factor of 5. With Kr too, the permeabilities' activation energies are off by 0.16 eV (19%). Ar's barriers are too high, and O₂'s and N₂'s too low. SiO₂ of ordinary density that was built by bond switching is too open: its permeabilities are about 30 times too high, and their activation energies just miss their mark of 25%. A looser set of four barriers to diffusion, whose real films may differ from these cells, is off by 44%, and misses its mark of 35%. He's in amorphous ZrSiO₄ is within 1%, and water's is too low by under 10% in SiO₂ and by about a quarter in porous SiCOH, but H₂'s in hydrogenated carbon is six times too high. Against membranes that probably have pores or defects, with no mark, the activation energies of He and H₂ in SiC:H are six to eight times too high, and in the most methylated SiCOH, He's is about 20% too high and CO₂'s a third of the measured one. So a deposited film may pass a gas far more easily than these cells do.", "known_errors": "These are of the barrier to permeation in r²SCAN+rVV10, with percentages of the values' mean size. A case's cells scatter by 0.42 eV (37%) on average, as a standard deviation, so a median of five is itself rough. In cells of 22 films, nearly all of light elements, eight k-points or single points in a second code (our DFT code) each moved it by under 0.01 eV (under 1%) on average. Relaxing at the final settings moved it by 0.02 eV (1%), mostly through one cell that fell by a fifth. In the learned potential, eight copies of the cell with one molecule lowered it by 0.04 eV (3%) on average, and by up to 0.12 eV, in the 20 that converged. A harder search from another seed gave the same value, to 0.03 eV, in 24 of 28 cells, a lower one in two, a higher one in one, and no path in one. ", "film_alone": {"atoms_in_a_cell": {"N": 70, "Ta": 42}, "density_g_per_cm3": 10.25, "median_gap_at_Γ_eV": {"r²SCAN+rVV10": 1.62, "rev-vdW-DF2": 1.36, "PBE0-D3(BJ)": 3.0, "r²SCAN": 1.63}}, "definitions": "A cell's path is the lowest that was found on which the gas can go on without end, in any one direction, through the periodic film. A window is a narrow place between two voids, and a top is a maximum of the energy along a path. The barrier to permeation is the highest top's energy minus the free gas's, and is negative where the whole path lies below that. The barrier to diffusion is that top's energy minus the cell's lowest site's, for a gas that has come to equilibrium among the sites. The gas has to stay whole, with no new covalent bond, though it may bind to a metal's ion, and H₂O, NH₃, HF and H₂ to any cation. Nothing here includes pinholes, cracks, grain boundaries, pores wider than a cell or transport after a reaction, any of which can carry far more in a real film. The potential searched the windows, dropping any hop in which the gas reacts, and it alone shows that a path joins up. DFT converged those of its tops that could be the highest, and their rivals, and then relaxed to both sides of the highest. A ring is a loop of the film's bonds at that top. The gas is followed in straight lines from the top to the minima on both sides, and may cross the smallest ring well before or after the top, which counts only if that ring is still whole. A larger ring is also named if one was found around the gas at the top. A top's lowest vibration is taken for the one along the path, and is left out. The gas's vibrations are harmonic, with the film held. One whose force constant is negative or under 0.05 eV/Å² is listed as soft, and is raised to that wherever it's used. The film's strain energy is that of its atoms as they stand, with the gas taken away, minus the relaxed film's. Two of the film's atoms count as bonded up to 0.33 Å beyond their covalent radii's sum, but not a metal to a metal, Si or Ge, nor two cations that only share an edge. A bond is listed as broken or made only if their distance also changes by more than 0.5 Å.", "cells_with_a_value": 5, "doubts": ["Some of these results are doubtful; see the notes after them."], "median_barrier_to_permeation_eV": {"r²SCAN+rVV10": 5.7, "rev-vdW-DF2": 5.54, "PBE0-D3(BJ)": 5.53, "r²SCAN": 6.05}, "methods_with_dispersion_agree_on_that": {"on_the_sign": true, "spread_eV": 0.17, "as_a_percent_of_r²SCAN+rVV10's": 3}, "median_barrier_to_diffusion_eV": {"r²SCAN+rVV10": 4.73, "rev-vdW-DF2": 4.6, "PBE0-D3(BJ)": 4.44, "r²SCAN": 4.7}, "r²SCAN+rVV10's_medians_with_the_gas's_zero-point_energy_eV": {"permeation": 5.74, "diffusion": 4.74}, "rough_permeability": {"about": "By transition-state theory at each cell's highest top alone: (kT/h) × (q_top/q_gas) × exp(−E/kT) × L²/(3V) ÷ RT. E is the barrier to permeation with no zero-point energy, L the path's repeat and V the cell's volume. q_top is the partition function of the gas's vibrations there, less the lowest, and q_gas the free ideal gas's in a unit volume, both from the bottoms of their wells. Every method takes r²SCAN+rVV10's vibrations. For a dilute gas, the flux through a film is this times the difference in pressure, divided by the thickness. It leaves out other paths and tops, tunnelling, the film's own motion and any change in the film on heating. It's therefore uncertain by a power of ten at best, and by many where the barrier is high, the film is cold or the cells differ.", "median_log10_of_mol_per_m_s_Pa": {"25 °C": {"r²SCAN+rVV10": -111.3, "rev-vdW-DF2": -108.4, "PBE0-D3(BJ)": -108.1, "r²SCAN": -117.2}, "200 °C": {"r²SCAN+rVV10": -75.5, "rev-vdW-DF2": -73.7, "PBE0-D3(BJ)": -73.5, "r²SCAN": -79.2}, "400 °C": {"r²SCAN+rVV10": -57.3, "rev-vdW-DF2": -56.1, "PBE0-D3(BJ)": -55.9, "r²SCAN": -60.0}}, "r²SCAN+rVV10's_in_each_cell": {"25 °C": [-127.0, -126.1, -109.5, -111.3, -96.2], "200 °C": [-85.3, -84.8, -74.3, -75.5, -66.0], "400 °C": [-64.2, -63.9, -56.5, -57.3, -50.7]}}, "by_cell": {"cell 1": {"search": "The potential tried 71 windows and relaxed 161 hops among 58 sites, in 75,803 force calls. The path repeats after 11.3 Å. DFT was run at 2 of its 9 tops, and at 10 of rival paths.", "highest_top": {"energy_above_the_free_gas_eV": {"r²SCAN+rVV10": 6.64, "rev-vdW-DF2": 6.08, "PBE0-D3(BJ)": 6.68, "r²SCAN": 7.02}, "r²SCAN+rVV10": {"it_is": "a converged saddle", "zero-point_energy_above_the_free_gas's_eV": 0.03, "gas's_wavenumbers_per_cm": [250, 270], "nearest_contacts_Å": "Ar···N 2.65, Ar···N 2.68, Ar···Ta 2.70, Ar···N 2.70, Ar···Ta 2.78, Ar···N 2.78", "gas's_Bader_charge": -0.07, "from_its_centre_to_the_untouched_film's_nearest_atom_Å": 0.77, "film's_largest_move_Å": "N 2.43", "film's_strain_energy_eV": 5.04, "part_of_that_which_stays_once_the_film_is_relaxed_without_the_gas_eV": 3.88, "film's_bonds_changed": {"broken": {"Ta–N": 4}, "made": {"Ta–N": 8}}, "film's_atoms_within_4_Å_of_that_centre": "N -2.23 0.46 1.34; N 1.81 1.50 -1.31; Ta 2.31 -0.55 -1.29; N 1.64 -2.13 -0.25; Ta -1.68 2.20 0.24; N 0.13 2.66 0.81; Ta 0.02 -2.67 0.84; Ta -2.66 -1.19 -0.25; N -1.61 -1.87 1.63; N -0.91 2.29 -1.85; N 1.28 -0.30 -2.96; N -3.04 0.86 -0.73; N -1.44 -2.96 -0.80; Ta 0.59 1.61 -2.94; N 3.63 -0.37 0.19; N 1.09 -2.55 2.48; Ta 1.91 3.18 -0.32; N -2.74 -0.90 -2.47; Ta 3.16 -1.92 1.37"}}, "barrier_to_diffusion_eV": {"r²SCAN+rVV10": 5.24, "rev-vdW-DF2": 4.6, "PBE0-D3(BJ)": 5.39, "r²SCAN": 5.29}, "the_step_across_that_top_in_r²SCAN+rVV10": {"gas's_move_Å": 3.3, "film's_largest_move_Å": 0.8, "smallest_ring_found_that_the_gas_passes_through": "Ta₅N₅", "top_above_the_minima_on_its_two_sides,_at_the_relaxations'_settings_eV": [0.39, 1.57]}}, "cell 2": {"search": "The potential tried 71 windows and relaxed 174 hops among 65 sites, in 63,425 force calls. The path repeats after 11.5 Å. DFT was run at 1 of its 6 tops, and at 1 of rival paths.", "highest_top": {"energy_above_the_free_gas_eV": {"r²SCAN+rVV10": 6.58, "rev-vdW-DF2": 6.58, "PBE0-D3(BJ)": 6.17, "r²SCAN": 6.87}, "r²SCAN+rVV10": {"it_is": "a converged saddle", "zero-point_energy_above_the_free_gas's_eV": 0.03, "gas's_wavenumbers_per_cm": [240, 310], "nearest_contacts_Å": "Ar···N 2.49, Ar···N 2.55, Ar···N 2.60, Ar···Ta 2.68, Ar···N 2.76, Ar···N 2.76", "gas's_Bader_charge": -0.08, "from_its_centre_to_the_untouched_film's_nearest_atom_Å": 1.58, "film's_largest_move_Å": "N 1.74", "film's_strain_energy_eV": 3.98, "film's_bonds_changed": {"broken": {"Ta–N": 6}, "made": {"Ta–N": 3}}, "film's_atoms_within_4_Å_of_that_centre": "N 0.56 -1.35 2.01; N -0.26 2.53 0.15; N 0.91 -2.38 -0.54; Ta 0.06 -1.66 -2.10; N 0.07 0.39 -2.73; N -2.21 1.35 -0.95; Ta -0.39 2.28 -1.76; N -1.97 -1.68 -1.42; Ta 0.91 0.38 2.79; Ta -1.99 1.93 1.19; N -2.74 -0.09 1.33; N -0.96 1.21 2.73; Ta 2.15 -2.12 0.95; N 1.74 2.16 -1.55; Ta -3.18 -0.26 -0.48; N 1.63 2.07 1.93; Ta 2.12 0.44 -2.50; Ta 1.64 3.09 0.30; N 2.91 -0.27 2.20; N 1.93 -1.66 -2.82"}}, "barrier_to_diffusion_eV": {"r²SCAN+rVV10": 5.43, "rev-vdW-DF2": 5.47, "PBE0-D3(BJ)": 5.03, "r²SCAN": 5.33}, "the_step_across_that_top_in_r²SCAN+rVV10": {"gas's_move_Å": 5.3, "film's_largest_move_Å": 2.0, "smallest_ring_found_that_the_gas_passes_through": "Ta₅N₅", "top_above_the_minima_on_its_two_sides,_at_the_relaxations'_settings_eV": [5.49, 0.99]}}, "cell 3": {"search": "The potential tried 70 windows and relaxed 178 hops among 76 sites, in 71,934 force calls. The path repeats after 11.3 Å. DFT was run at 3 of its 15 tops, and at 2 of rival paths.", "highest_top": {"energy_above_the_free_gas_eV": {"r²SCAN+rVV10": 5.61, "rev-vdW-DF2": 5.3, "PBE0-D3(BJ)": 5.53, "r²SCAN": 5.96}, "r²SCAN+rVV10": {"it_is": "a structure that was relaxed across the path, where the energy was still rising", "zero-point_energy_above_the_free_gas's_eV": 0.03, "gas's_wavenumbers_per_cm": [220, 270], "nearest_contacts_Å": "Ar···N 2.61, Ar···N 2.65, Ar···N 2.70, Ar···Ta 2.74, Ar···Ta 2.76, Ar···Ta 2.79", "gas's_Bader_charge": -0.06, "from_its_centre_to_the_untouched_film's_nearest_atom_Å": 1.65, "film's_largest_move_Å": "N 2.31", "film's_strain_energy_eV": 3.97, "part_of_that_which_stays_once_the_film_is_relaxed_without_the_gas_eV": 1.06, "film's_bonds_changed": {"broken": {"Ta–N": 7}, "made": {"Ta–N": 10}}, "film's_atoms_within_4_Å_of_that_centre": "N -0.77 2.12 -1.32; N 0.67 -1.28 -2.23; N -0.51 -2.56 0.69; Ta -1.28 0.92 2.24; Ta 1.44 -2.13 1.00; Ta -0.58 0.59 -2.67; N -2.50 1.10 0.70; N 2.74 -0.67 0.38; N -0.21 -0.71 2.80; N 1.66 2.46 -0.19; N -0.45 2.68 1.65; Ta 2.82 1.37 0.88; N 1.25 1.37 -2.78; Ta -1.58 -2.07 2.20; Ta -0.16 3.52 -0.08; N -1.94 -1.07 -2.77; Ta -2.79 2.14 -1.06; N -3.08 -2.00 0.71; Ta 2.25 -2.37 -1.98; N -2.81 -0.40 2.82"}}, "barrier_to_diffusion_eV": {"r²SCAN+rVV10": 3.82, "rev-vdW-DF2": 3.71, "PBE0-D3(BJ)": 3.7, "r²SCAN": 3.78}}, "cell 4": {"search": "The potential tried 70 windows and relaxed 152 hops among 63 sites, in 74,302 force calls. The path repeats after 11.0 Å. DFT was run at 2 of its 9 tops, and at 0 of rival paths.", "highest_top": {"energy_above_the_free_gas_eV": {"r²SCAN+rVV10": 5.7, "rev-vdW-DF2": 5.54, "PBE0-D3(BJ)": 5.51, "r²SCAN": 6.05}, "r²SCAN+rVV10": {"it_is": "a converged saddle", "zero-point_energy_above_the_free_gas's_eV": 0.04, "gas's_wavenumbers_per_cm": [230, 350], "nearest_contacts_Å": "Ar···N 2.44, Ar···Ta 2.47, Ar···N 2.48, Ar···Ta 2.51, Ar···N 2.58, Ar···N 2.80", "gas's_Bader_charge": -0.06, "from_its_centre_to_the_untouched_film's_nearest_atom_Å": 1.78, "film's_largest_move_Å": "N 1.58", "film's_strain_energy_eV": 3.05, "part_of_that_which_stays_once_the_film_is_relaxed_without_the_gas_eV": 0.22, "film's_bonds_changed": {"broken": {"Ta–N": 13}, "made": {"Ta–N": 14}}, "film's_atoms_within_4_Å_of_that_centre": "N 0.84 2.10 -0.91; Ta 1.68 0.22 -1.80; N -1.60 1.10 1.55; Ta -1.80 -0.89 1.50; N -1.01 -2.35 -0.33; N 0.12 -1.68 2.24; N 2.41 -1.32 -0.73; Ta 1.65 -2.27 0.81; Ta -0.49 3.21 0.06; N -3.32 -0.59 0.42; N 2.63 -1.07 2.06; N -2.98 1.32 -1.32; N 0.36 1.19 -3.35; Ta -1.65 1.23 -2.97; N 3.05 1.89 0.95; Ta -1.84 -2.46 -2.15; N 1.81 -1.06 -3.18; N -2.50 -0.64 -2.89; Ta 1.35 -0.54 3.63; N 0.09 0.93 3.82; Ta -3.53 1.58 0.71"}}, "barrier_to_diffusion_eV": {"r²SCAN+rVV10": 4.18, "rev-vdW-DF2": 3.92, "PBE0-D3(BJ)": 4.12, "r²SCAN": 4.17}, "the_step_across_that_top_in_r²SCAN+rVV10": {"gas's_move_Å": 3.2, "film's_largest_move_Å": 1.7, "smallest_ring_found_that_the_gas_passes_through": "Ta₅N₅", "top_above_the_minima_on_its_two_sides,_at_the_relaxations'_settings_eV": [2.92, 0.86]}}, "cell 5": {"search": "The potential tried 72 windows and relaxed 132 hops among 62 sites, in 70,830 force calls. The path repeats after 11.1 Å. DFT was run at 9 of its 11 tops, and at 7 of rival paths.", "highest_top": {"energy_above_the_free_gas_eV": {"r²SCAN+rVV10": 4.8, "rev-vdW-DF2": 4.88, "PBE0-D3(BJ)": 4.5, "r²SCAN": 5.12}, "r²SCAN+rVV10": {"it_is": "a converged saddle", "zero-point_energy_above_the_free_gas's_eV": 0.04, "gas's_wavenumbers_per_cm": [300, 320], "nearest_contacts_Å": "Ar···N 2.50, Ar···Ta 2.54, Ar···N 2.57, Ar···N 2.62, Ar···N 2.65, Ar···Ta 2.81", "gas's_Bader_charge": -0.08, "from_its_centre_to_the_untouched_film's_nearest_atom_Å": 1.68, "film's_largest_move_Å": "N 1.24", "film's_strain_energy_eV": 2.45, "part_of_that_which_stays_once_the_film_is_relaxed_without_the_gas_eV": 0.32, "film's_bonds_changed": {"broken": {"Ta–N": 10}, "made": {"Ta–N": 6}}, "film's_atoms_within_4_Å_of_that_centre": "N 2.24 -0.55 -0.98; Ta -1.94 -0.99 -1.31; N -0.98 1.52 1.82; N 1.67 1.95 0.50; N -2.51 -0.73 0.45; Ta 1.96 1.41 -1.43; N -0.38 -2.36 -1.62; N 0.72 0.05 -2.93; Ta 1.02 1.62 2.36; Ta -0.13 -3.21 0.22; N 0.24 -2.52 2.00; N 1.64 -0.12 2.83; N -2.12 0.65 -2.43; Ta -2.51 0.11 2.14; Ta 1.53 -1.66 -2.46; Ta -1.27 3.22 0.84; N -2.44 2.76 -0.55; Ta -0.46 1.67 -3.38; N 0.92 2.78 -2.48; N -1.13 -0.21 3.78"}}, "barrier_to_diffusion_eV": {"r²SCAN+rVV10": 4.73, "rev-vdW-DF2": 4.71, "PBE0-D3(BJ)": 4.44, "r²SCAN": 4.7}, "the_step_across_that_top_in_r²SCAN+rVV10": {"gas's_move_Å": 2.5, "film's_largest_move_Å": 0.6, "smallest_ring_found_that_the_gas_passes_through": "Ta₅N₅", "top_above_the_minima_on_its_two_sides,_at_the_relaxations'_settings_eV": [0.49, 0.66]}}}, "notes_on_the_results": {"doubts": ["The search in cell 1 stopped at its limit, so a lower path is more likely to have been missed there.", "The search in cell 2 stopped at its limit, so a lower path is more likely to have been missed there.", "The relaxations from the two sides of cell 3's highest top ended in about the same place, so DFT hasn't shown what it joins.", "At cell 3's highest top, no saddle was accepted, and the energy was still rising along the proposed direction, so that value could be too low or too high.", "The search in cell 3 stopped at its limit, so a lower path is more likely to have been missed there.", "The search in cell 4 stopped at its limit, so a lower path is more likely to have been missed there.", "At cell 4's lowest site, the film has settled 0.10 eV below its first form, even with the gas taken out, so that energy counts from the settled film.", "The search in cell 5 stopped at its limit, so a lower path is more likely to have been missed there."]}, "run_times": ["r²SCAN+rVV10 relaxation and vibrations of the free gas, in VASP (1 atoms): 98 s on 16 vCPUs (Intel Xeon).", "single points in r²SCAN+rVV10, then rev-vdW-DF2, then r²SCAN, then PBE0-D3(BJ), in VASP, 17 runs (1 to 113 atoms): 177 to 8,390 s each on 16 vCPUs (AMD EPYC, Intel Xeon).", "r²SCAN+rVV10 relaxation of the film alone, in VASP, 15 runs (112 atoms): 568 to 14,136 s each on 16 vCPUs (AMD EPYC, Intel Xeon).", "the search for sites and paths with the learned potential PET-MAD-S 1.6, 5 runs (113 atoms): 9,141 to 10,789 s each on 16 vCPUs (AMD EPYC, Intel Xeon).", "r²SCAN+rVV10 relaxation of the gas at a site, in VASP, 10 runs (113 atoms): 707 to 5,681 s each on 16 vCPUs (AMD EPYC, Intel Xeon).", "r²SCAN+rVV10 search for the saddle at a top, in VASP, 37 runs (113 atoms): 1,252 to 21,485 s each on 16 vCPUs (AMD EPYC, Intel Xeon).", "r²SCAN+rVV10 relaxations from both sides of the highest top, in VASP, 5 runs (113 atoms): 2,821 to 6,568 s each on 16 vCPUs (AMD EPYC, Intel Xeon).", "single points in r²SCAN+rVV10, in VASP, 10 runs (112 atoms): 887 to 1,484 s each on 16 vCPUs (AMD EPYC, Intel Xeon).", "r²SCAN+rVV10 vibrations of the gas in the held film, in VASP, 10 runs (113 atoms): 619 to 1,782 s each on 16 vCPUs (AMD EPYC, Intel Xeon)."]}